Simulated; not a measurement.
{"formula": "CaMg2Ag", "space_group": "P4/nmm", "property": "orbital make-up of the electronic states", "method": {"name": "r²SCAN, with Löwdin's projections of the states", "program": "our DFT code", "known_error": "In our tests on 61 crystals, our DFT code and VASP agreed within 0.05 eV on a centre and 1 point on a share nine times in ten, but another choice of orbitals often changes a share by 10 to 60% of itself, and typically moves a centre by 0.1 eV, or by 0.3 for an early metal's d and 0.7 for a metal's p."}, "notes": ["Our DFT code projects the states on free atoms' orbitals, made orthogonal by Löwdin's method, and our own script averages over energy, so counts and shares are approximate.", "A shell's centre is the mean energy of the middle 80% of its filled states, over all its element's atoms, and its marks are the means around their 10% and 90% points. Its count includes its share of the bonds, so a formally empty shell has one too.", "Energies are from the Fermi level, and states are counted down to −12 eV. A shell may have gaps between its marks, so its centre is a mean and needn't be a level. Weight in a distant band can pull a mark far out, and the centre too.", "Densities of states are of both spins, and are converged to about 5%, except beside narrow peaks and in dips. Those at the Fermi level are averaged over about 0.1 eV, so beside a steep edge they take in its tail.", "The empty d shell of Ca is projected on for the shares, and not for the counts.", "The d shell of Ca is wide enough to take in part of the neighbours' states, so its weight at the Fermi level can be too high."], "caution": "Some of these results are doubtful; see the notes after them.", "values": {"filled_shells": {"Ag 4d": {"electrons_per_atom": 9.9, "centre_eV": -5.3, "lower_mark_eV": -5.5, "upper_mark_eV": -5.1}}, "states_at_the_fermi_level_per_eV_per_atom": 0.52, "mean_states_per_eV_per_atom_in_ranges_from_the_fermi_level": {"−1.5 to 0 eV": 0.41, "−0.3 to 0 eV": 0.54, "0 to 0.3 eV": 0.56, "0 to 1.5 eV": 0.51}, "shares_at_the_fermi_level_percent": {"Ca 3d": 29, "Ag 4d": 1, "the rest": 70}, "states_at_the_fermi_level_per_eV_per_atom_of_its_element": {"Ca 3d": 0.6, "Ag 4d": 0.029}}, "structure": {"origin_choice": 2, "cell": {"a": 4.232, "c": 11.217}, "sites": [["Ca", "2c", 0.25, 0.25, 0.2587], ["Mg", "2a", 0.75, 0.25, 0], ["Mg", "2c", 0.25, 0.25, 0.5711], ["Ag", "2c", 0.25, 0.25, 0.8283]], "relaxed_in": "r²SCAN", "starting_structure": "a calculated one from the Alexandria database"}, "ground_state": {"method": "r²SCAN", "program": "our DFT code", "energy_above_hull_meV_per_atom": 54, "magnetic_order": "none"}, "notes_on_the_results": {"notes": ["Within 1.5 eV of the Fermi level the density of states, per eV and atom and averaged over about 0.1 eV, is highest (0.88) at the upper end of that range. Within 1.5 eV of the Fermi level it is lowest (0.32) at −1.25 eV.", "The rest of the states lies in shells that aren't named, such as most elements' outer s, or in no orbital, as between the atoms. At the Fermi level it is so large that the named shells are a poor description. Most metals' empty p shells aren't projected on, so their neighbours' counts and shares take in part of that weight.", "The remaining notes are on the crystal's structure and ground state.", "The crystal lies 54 meV per atom above another structure of this formula, one from OQMD in space group Cmcm."]}, "run_times": {"this_property": ["Our DFT code, r²SCAN single point with density of states, 2 runs (8 atoms, 324 k-points, 1,536-point k-mesh for the density of states): 20 to 22 s each on 16 vCPUs (Intel Xeon).", "Of these, the runs added for the analysis of the shells (methods run: r²SCAN) used 5.3 vCPU-minutes.", "Of these, the runs added for the analysis of the Fermi level (methods run: r²SCAN) used 5.9 vCPU-minutes.", "A calculation may also rest on runs that weren't added for it."]}}